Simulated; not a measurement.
{"formula": "Nd2AlO3N", "space_group": "I4mm", "property": "band gap", "method": {"name": "HSE06, without phonons or spin–orbit coupling", "program": "our DFT code", "known_error": "In our tests on six semiconductors with 4f electrons in the core, HSE06's gap was narrower than the measured one, mostly an edge of absorption, by 0.35 eV on average and by up to 0.6."}, "notes": ["Real 4f levels can lie within the gap, and absorb light below it.", "Coordinates of k are in the reciprocal axes of the conventional cell.", "The remaining notes are on the crystal's structure and ground state.", "Nd is calculated as trivalent, with its 4f electrons held in the core, so their moment and levels are left out. Its PAW file is pslibrary's, regenerated with an added f projector that was set by agreement with VASP."], "values": {"band_gap_eV": 2.03, "gap_type": "indirect", "valence_top_at": "Γ", "conduction_bottom_at": "zone-boundary point k = (0, 0, 1)", "least_direct_gap_eV": 2.08, "least_direct_gap_at": "zone-boundary point k = (0, 0, 1)"}, "structure": {"cell": {"a": 3.711, "c": 12.541}, "sites": [["Nd", "2a", 0, 0, 0], ["Nd", "2a", 0, 0, 0.2881], ["Al", "2a", 0, 0, 0.6504], ["O", "2a", 0, 0, 0.4788], ["O", "4b", 0, 0.5, 0.1382], ["N", "2a", 0, 0, 0.811]], "relaxed_in": "r²SCAN", "starting_structure": "a measured one from the Crystallography Open Database"}, "ground_state": {"method": "r²SCAN", "program": "our DFT code", "energy_above_hull_meV_per_atom": 22, "band_gap_eV": 1.39, "magnetic_order_without_4f_moments": "none"}, "run_times": {"this_property": ["Our DFT code, HSE06 single point with band energies (7 atoms, 243 k-points, bands at 3 k-points): 54 s on 16 vCPUs (AMD EPYC)."]}}